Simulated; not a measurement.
{"formula": "NaF", "space_group": "Fm-3m", "property": "the electronic and static permittivities, Born charges and optical vibrations at Γ", "method": {"name": "the dielectric response, starting from the crystal as relaxed in PBE0", "program": "our DFT code", "run_in": "PBE0", "as_run": ["Our DFT code calculated the response to a field and the vibrations at Γ by perturbation theory in PBE0, for the relaxed crystal."], "by_quantity": ["birefringence: PBE0, of the electrons alone, at long wavelengths; in size", "refractive index: PBE0, of the electrons alone, at long wavelengths"], "in_general": "Perturbation theory gives the electronic permittivity and, except in most magnets, the Born charges. Where it can't take the ground state's functional, another stands in. Harmonic vibrations give the ions' part. Against measurements, r²SCAN's electronic permittivity was typically 5% off (HSE06's 2%), at worst 31% high or 66% low, and the top frequency 3%. Across 120 crystals, r²SCAN's static permittivity was typically 4% off below 20, and 21% above. Our DFT code gives the electrons' response and force constants. A repeat uses VASP. Our own scripts take slopes where runs give only forces or Berry phases, impose symmetry and sum rules, find the modes, and apply Gonze and Lee's formulas."}, "notes": ["Our DFT code calculated the response to a field and the vibrations at Γ by perturbation theory in PBE0, for the relaxed crystal."], "structure": {"cell": {"a": 4.636}, "sites": [["Na", "4a", 0, 0, 0], ["F", "4b", 0.5, 0.5, 0.5]], "relaxed_in": "PBE0", "starting_structure": "a measured one from the Crystallography Open Database"}, "values": {"electronic_permittivity": 1.77, "static_permittivity": 5.2, "refractive_index": 1.33, "birefringence": 0, "lowest_optical_vibration_at_Γ_in_cm⁻¹": 239, "highest_vibration_at_Γ_without_the_longitudinal_shift_in_cm⁻¹": 239, "highest_vibration_at_Γ_with_the_longitudinal_shift_in_cm⁻¹": 410}, "notes_on_the_results": {"notes": ["Electronic permittivity ε∞, with the ions held: 1.77. Well below the gap and above the vibrations, the mean gives a refractive index of 1.330.", "Born charges in e, as means over directions: Na +1.02, F −1.02.", "Static permittivity, with the ions free and the cell held: 5.22. The ions' part comes from the vibration at 239 cm⁻¹, whose kinetic energy is 55% F and 45% Na.", "Optical vibrations at Γ, without the longitudinal shift, in cm⁻¹: 239* (×3). Those marked * are infrared-active. With the field that a long polar wave brings, the highest frequency in any direction is 410 cm⁻¹."]}, "run_times": {"this_calculation": ["Our DFT code, PBE0 DFPT Γ-point phonons with their ground state (2 atoms, 7×7×7 k-mesh): 10 s on 16 vCPUs (Intel Xeon).", "Our DFT code, PBE0 single point (2 atoms, 5×5×5 k-mesh): 2 s on 16 vCPUs (Intel Xeon).", "Our DFT code, PBE0 DFPT permittivity and Born charges with their ground state (2 atoms, 5×5×5 k-mesh): 3 s on 16 vCPUs (Intel Xeon).", "Together these used 4.0 vCPU-minutes."]}}